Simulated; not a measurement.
{"formula": "RhMoO4", "space_group": "I4_1md", "property": "magnetic ordering temperature, exchange couplings and magnons", "method": {"name": "r²SCAN+U (U = 2.7 eV on Mo) fit to collinear orders' energies, with a classical Monte Carlo", "program": "The DFT code and UppASD 6.0.2", "known_error": "On oxides and fluorides with a U it was mostly too low, and came within a quarter of the measured ordering temperature for 7 of 9 in our first test but only 1 of 11 in a second, where it gave 0.1 to 2 times the measured one, and it was far too high for a ferromagnetic iodide."}, "notes": ["These values belong to the calculated collinear order, which may well not be the real one, and another order would have others.", "The couplings are from the energies of collinear orders, with the relaxed crystal held. 13 runs were made, in cells of up to 24 atoms. The k-meshes have 96 to 192 points.", "The model leaves out anisotropy, which can hold a collinear order against a small gain.", "The Curie–Weiss temperature is much rougher than an ordering temperature, and can have the wrong sign where couplings compete.", "A coupling's neighbours are the number of such pairs that an atom of its first site has, on average.", "With the same couplings, quantum spins S would have mean-field and Curie–Weiss temperatures (S + 1)/S times as large as these classical ones.", "With a U the couplings and magnons may still be too strong. Classical spins order too low, which can hide that in the temperature.", "The remaining notes are on the crystal's structure and ground state.", "The gap in r²SCAN+U may be too narrow, but a U on Mo or W can also open a gap in a crystal that is really a metal.", "r²SCAN+U can choose the wrong magnetic order, or give one to a crystal that really has none.", "A U can give moments to a compound with one d electron that really has none, as it does the metal SrVO₃, and VO₂, whose ions really pair."], "caution": "Some of these results are doubtful; see the notes after them.", "values": {"neel_temperature_K": null, "mean_field_temperature_K": null, "curie_weiss_temperature_K": 8.6, "model_keeps_the_order": false, "magnon_bandwidth_meV": null, "mean_spins_with_what_they_induce_μB": {"Mo": 1.0}, "chief_couplings": [{"pair": "Mo–Mo", "distance_Å": 3.59, "neighbours": 4, "spins": "25% opposed", "J_meV": 4.44}, {"pair": "Mo–Mo", "distance_Å": 5.54, "neighbours": 8, "spins": "half opposed", "J_meV": 0.05}, {"pair": "Mo–Mo", "distance_Å": 5.69, "neighbours": 4, "spins": "75% opposed", "J_meV": -0.62}, {"pair": "Mo–Mo", "distance_Å": 6.23, "neighbours": 2, "spins": "opposed", "J_meV": -1.66}, {"pair": "Mo–Mo", "distance_Å": 6.48, "neighbours": 2, "spins": "half opposed", "J_meV": -4.7}, {"pair": "Mo–Mo", "distance_Å": 6.48, "neighbours": 2, "spins": "half opposed", "J_meV": -0.36}]}, "structure": {"cell": {"a": 6.477, "c": 6.234}, "sites": [["Rh", "4a", 0, 0, 0], ["Mo", "4a", 0, 0, 0.4927], ["O", "8b", 0, 0.1921, 0.2537], ["O", "8b", 0, 0.1999, 0.7506]], "relaxed_in": "r²SCAN+U (U = 2.7 eV on Mo)", "starting_structure": "a calculated one from the Alexandria database"}, "ground_state": {"method": "r²SCAN+U", "program": "dft", "energy_above_hull_meV_per_atom": 0, "magnetic_order": "antiferromagnetic"}, "notes_on_the_results": {"notes": ["They are fitted to E = −Σ J e·e over pairs of unit vectors, so a positive J favours parallel spins. There are 6 couplings, out to 6.5 Å, which take in those of longer bonds. The fit misses the energies by 0.05 meV per spin, where those energies span 21 meV per spin.", "All of one atom's couplings add up to: Mo +13.4 meV. In such a sum each counts as positive where it favours this order. In the model, parallel spins lie 5.6 meV per spin above this order, with the structure held.", "Cooled in UppASD, the model ends in a spiral or canted state, 1.6 meV per spin below this order. That gain is 19.5% of the cooled state's energy. In that state the Mo–Mo pairs at 3.59 Å that are parallel in this order have a mean cosine of +0.48, and the Mo–Mo pairs at 6.48 Å that are parallel in this order have a mean cosine of −0.04.", "In a classical Monte Carlo (UppASD) the cooled state orders at 24 K, against 65 K in mean field. Since that state isn't the collinear order that was calculated, neither of its temperatures is given as a value."]}, "run_times": {"this_property": ["r²SCAN+U single point, 11 runs (24 atoms, spin-polarised): from 12 s to 34 s (both of those: 5×5×5 k-mesh) on 16 vCPUs, summing to 4.0 min.", "r²SCAN+U single point, 2 runs (12 atoms, 192 k-points, spin-polarised): 21 to 26 s each on 4 vCPUs (Intel Xeon).", "UppASD, classical Heisenberg Monte Carlo temperature scan with the model's ground state (4 spins and 44 couplings per cell, supercells of some thousands of spins): 63 s on 16 vCPUs (AMD EPYC).", "Together these used 85 vCPU-minutes."]}}